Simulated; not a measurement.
{"formula": "V2MoRh9", "space_group": "R3m", "property": "electric field gradients and quadrupole couplings", "method": {"name": "r²SCAN", "program": "dft", "known_error": "In our tests on 74 crystals, 83 quadrupole couplings of various elements lay typically 10% from the measured ones, and within 25% four times in five, though small ones can be far off."}, "notes": ["The gradients are for atoms at rest. Vzz is the tensor's principal value of largest size. A coupling is the size of eQVzz/h, for the isotope's tabulated quadrupole moment Q (Stone, IAEA, INDC(NDS)-0833, 2021). A site's number counts its element's sites in the structure's order."], "caution": "Some of these results are doubtful; see the notes after them.", "values": {"sites": {"V1": {"Vzz_1e21_V_per_m2": -0.96, "asymmetry": 0.0, "Vzz_axis": "along c", "isotope": "51V", "quadrupole_coupling_size_MHz": 1.21, "highest_NQR_line_MHz": 0.258}, "V2": {"Vzz_1e21_V_per_m2": -1.0, "asymmetry": 0.0, "Vzz_axis": "along c", "isotope": "51V", "quadrupole_coupling_size_MHz": 1.26, "highest_NQR_line_MHz": 0.27}, "Mo": {"Vzz_1e21_V_per_m2": -2.12, "asymmetry": 0.0, "isotope": "95Mo", "quadrupole_coupling_size_MHz": 1.13, "highest_NQR_line_MHz": 0.338}, "Rh1": {"Vzz_1e21_V_per_m2": -2.24, "asymmetry": 0.7}, "Rh2": {"Vzz_1e21_V_per_m2": -3.34, "asymmetry": 0.03}, "Rh3": {"Vzz_1e21_V_per_m2": -2.3, "asymmetry": 0.84}}}, "structure": {"cell": {"a": 5.393, "c": 19.494}, "sites": [["V", "3a", 0, 0, 0], ["V", "3a", 0, 0, 0.2176], ["Mo", "3a", 0, 0, 0.4374], ["Rh", "9b", 0.1668, 0.8332, 0.3283], ["Rh", "9b", 0.1672, 0.8328, 0.5514], ["Rh", "9b", 0.1669, 0.8331, 0.7732]], "relaxed_in": "r²SCAN", "starting_structure": "a calculated one, made by putting other elements into a structure from the Materials Project or the Crystallography Open Database and relaxing it with the learned potential PET-OMat"}, "ground_state": {"method": "r²SCAN", "program": "dft", "energy_above_hull_meV_per_atom": 6, "magnetic_order": "none"}, "notes_on_the_results": {"notes": ["By Löwdin's projections, V1's d orbitals hold 3.78 electrons, and dxy + dx²−y² − (dxz + dyz)/2 − dz² is −0.05, with z along the axis of Vzz; V2's d orbitals hold 3.77 electrons, and dxy + dx²−y² − (dxz + dyz)/2 − dz² is −0.03, with z along the axis of Vzz. These counts move charge from anions to cations, so they compare only between sites with like neighbours, and to about 0.03 electron. A positive imbalance makes Vzz more positive, but uneven p orbitals, which aren't counted, often outweigh it.", "At Mo, Rh1, Rh2 and Rh3, a coarser mesh of k-points may change the gradient by up to a quarter, or by 0.04 × 10²¹ V/m² where it is small.", "Where the asymmetry is near 1, Vzz's sign and axis say little."]}, "run_times": {"this_property": ["r²SCAN single point with electric field gradients (12 atoms, 1,372 k-points): 22 s on 16 vCPUs (AMD EPYC).", "r²SCAN single point with electric field gradients (12 atoms, 675 k-points): 35 s on 4 vCPUs (AMD EPYC).", "r²SCAN single point (12 atoms, 675 k-points): 62 s on 4 vCPUs (AMD EPYC).", "Together these used 12 vCPU-minutes."]}}